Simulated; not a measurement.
{"formula": "Ti3SiC2", "space_group": "P6_3/mmc", "property": "electron–phonon coupling and superconductivity", "method": {"name": "Harmonic phonons and their coupling to the electrons by linear response in r²SCAN, without spin–orbit coupling, and then the isotropic Eliashberg equations, with an assumed μ* of 0.13, the conventional value (arXiv:cond-mat/9604124), which we take at the phonons' root mean square energy", "program": "dft", "known_error": "In our tests on 39 superconductors it gave 0.3 to 5.5 times the measured transition temperature, and typically 1.3 times, on 20 its λ was typically 1.5 times the value inferred from experiment, and a few metals that hardly superconduct, or don't, got transitions of up to 12 K."}, "notes": ["The mesh of phonons stands for a supercell 12 Å wide. The electrons' smearing of 0.4 eV, with which the phonons were calculated, can hide a weak charge-density wave.", "Our own script gets the gap at 0 K, which is Δ and not 2Δ, from the isotropic transition by Mitrović's fit, the coherence length from that gap, and the penetration depth from λ and the plasma energy, as means over directions for a crystal without defects."], "caution": "Some of these results are doubtful; see the notes after them.", "structure": {"cell": {"a": 3.067, "c": 17.68}, "sites": [["Ti", "2a", 0, 0, 0], ["Ti", "4f", "1/3", "2/3", 0.1349], ["Si", "2b", 0, 0, 0.25], ["C", "4f", "1/3", "2/3", 0.5725]], "relaxed_in": "r²SCAN", "starting_structure": "a measured one from the Crystallography Open Database"}, "values": {"electron_phonon_coupling_lambda": 0.39, "lambda_by_the_element_that_moves": {"Ti": 0.19, "Si": 0.14, "C": 0.06}, "three_lowest_branches_share_of_lambda_percent": 32, "most_strongly_coupled_share_of_the_zone_that_gives_half_of_lambda_percent": 29, "superconducting_temperature_K": 0.39, "superconducting_temperature_at_other_mu_star_K": {"0.10": 1.0, "0.16": 0.11}, "superconducting_temperature_anisotropic_K": 0.7, "superconducting_temperature_by_mcmillans_formula_K": 0.47, "superconducting_temperature_by_allen_and_dynes_formula_K": 0.48, "superconducting_gap_meV": 0.06, "london_penetration_depth_nm": 54, "coherence_length_nm": 1200, "sommerfeld_coefficient_with_phonon_enhancement_mJ_per_K2_per_mol_of_formula_units": 7.2, "states_of_both_spins_at_fermi_level_per_eV_per_atom": 0.37, "plasma_energy_eV": 4.3, "root_mean_square_fermi_speed_1e6_m_per_s": 0.48, "coupling_weighted_logarithmic_mean_phonon_energy_meV": 29, "coupling_weighted_root_mean_square_phonon_energy_meV": 40, "lambda_times_mean_square_phonon_energy_meV2": 630, "phonon_energy_below_which_half_of_lambda_lies_meV": 34, "highest_phonon_energy_meV": 88}, "measured": ["The measured resistivity is 22 μΩ cm, at room temperature (quoted on the web site research.coe.drexel.edu).", "The measured Sommerfeld coefficient is 5.21 mJ/K² per mole of formula units, from 2 to 10 K, by low-temperature calorimetry (Ho et al., Journal of Applied Physics, 1999).", "A measured resistivity includes scattering by defects, and in a magnet by spins.", "A measured coefficient includes the enhancement of the electrons' mass by phonons and by spin fluctuations.", "Measured: Sommerfeld coefficient 0.868 mJ/(K² mol of atoms) (from 2 to 10 K, by low-temperature calorimetry).", "Measured: Sommerfeld coefficient 1.07 mJ/(K²·mol of atoms) (MAX phase, low-temperature heat capacity)."], "ground_state": {"method": "r²SCAN", "program": "dft", "energy_above_hull_meV_per_atom": 0, "magnetic_order": "none"}, "notes_on_the_results": {"notes": ["The anisotropic transition temperature is from equations that let the gap vary over the Fermi surface, and follow the density of states away from the Fermi level. At a quarter of that temperature, the middle 90% of the states at the Fermi level have gaps of 0.026 to 0.138 meV, a spread of 123% of their mean. With a transition under 1 K, that spread is unsure, and isn't among the values.", "With an eighth of the points on the mesh for the Fermi surface, λ comes out 2% lower, and the transition within 0.1 K. The full mesh's density of states is within 3% of the converged one. The phonons' own mesh wasn't refined. The phonons were calculated directly at only some of the wavevectors that would double the primitive cell, so an instability there could be missed. They are only interpolated at q = (0, 0, 0.5) and q = (0.5, 0, 0.5) in the reciprocal axes of the cell that is given."]}, "run_times": {"this_property": ["r²SCAN single point (12 atoms, 128 k-points): 4 s on 4 vCPUs (Intel Xeon 6975P-C).", "r²SCAN single point (12 atoms, 768 k-points): 3 s on 16 vCPUs (Intel Xeon 6975P-C).", "r²SCAN relaxation (12 atoms, 432 k-points, 3 steps): 35 s on 4 vCPUs (Intel Xeon Platinum 8259CL).", "r²SCAN DFPT electron–phonon coupling with its ground state, Boltzmann resistivity and Eliashberg equations (12 atoms, 432 k-points, 16-point q-mesh, 8,192-point fine k- and q-mesh): 33 min on 60 vCPUs (AMD EPYC).", "Together these used 33 vCPU-hours."]}}